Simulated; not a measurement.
{"formula": "AuZnGe", "space_group": "F-43m", "property": "orbital make-up of the electronic states", "method": {"name": "r²SCAN, with Löwdin's projections of the states", "program": "our DFT code", "known_error": "In our tests on 61 crystals, our DFT code and VASP agreed within 0.05 eV on a centre and 1 point on a share nine times in ten, but another choice of orbitals often changes a share by 10 to 60% of itself, and typically moves a centre by 0.1 eV, or by 0.3 for an early metal's d and 0.7 for a metal's p."}, "notes": ["Our DFT code projects the states on free atoms' orbitals, made orthogonal by Löwdin's method, and our own script averages over energy, so counts and shares are approximate.", "A shell's centre is the mean energy of the middle 80% of its filled states, over all its element's atoms, and its marks are the means around their 10% and 90% points. Its count includes its share of the bonds, so a formally empty shell has one too.", "In our tests against measurement (in arXiv:1505.05245 and arXiv:2007.11150), r²SCAN put the d states of Zn and Cd 1.6 to 3.2 eV too high.", "Energies are from the Fermi level, and states are counted down to −12 eV, or −17 for Zn 3d, Ge 4s and Ge 4p. A shell may have gaps between its marks, so its centre is a mean and needn't be a level. Weight in a distant band can pull a mark far out, and the centre too.", "Densities of states are of both spins, and are converged to about 5%, except beside narrow peaks and in dips. Those at the Fermi level are averaged over about 0.1 eV, so beside a steep edge they take in its tail.", "The rest of the states lies in shells that aren't named, such as most elements' outer s, or in no orbital, as between the atoms. Most metals' empty p shells aren't projected on, so their neighbours' counts and shares take in part of that weight.", "These states are calculated without spin–orbit coupling, which would split Au 5d."], "structure": {"cell": {"a": 6.076}, "sites": [["Au", "4a", 0, 0, 0], ["Zn", "4c", 0.25, 0.25, 0.25], ["Ge", "4d", 0.75, 0.75, 0.75]], "relaxed_in": "r²SCAN", "starting_structure": "a calculated one from the Alexandria database"}, "values": {"filled_shells": {"Au 5d": {"electrons_per_atom": 9.6, "centre_eV": -5.58, "lower_mark_eV": -7.2, "upper_mark_eV": -4.1}, "Zn 3d": {"electrons_per_atom": 10.0, "centre_eV": -7.58, "lower_mark_eV": -7.8, "upper_mark_eV": -6.5}, "Ge 4s": {"electrons_per_atom": 1.8, "centre_eV": -8.41, "lower_mark_eV": -10.7, "upper_mark_eV": -2.2}, "Ge 4p": {"electrons_per_atom": 3.2, "centre_eV": -3.47, "lower_mark_eV": -7.2, "upper_mark_eV": -0.6}}, "states_at_the_fermi_level_per_eV_per_atom": 0.27, "mean_states_per_eV_per_atom_in_ranges_from_the_fermi_level": {"−1.5 to 0 eV": 0.34, "−0.3 to 0 eV": 0.28, "0 to 0.3 eV": 0.27, "0 to 1.5 eV": 0.25}, "shares_at_the_fermi_level_percent": {"Ge 4p": 62, "Au 5d": 9, "Ge 4s": 3, "Zn 3d": 1, "the rest": 25}, "states_at_the_fermi_level_per_eV_per_atom_of_its_element": {"Au 5d": 0.073, "Zn 3d": 0.009, "Ge 4s": 0.024, "Ge 4p": 0.5}}, "ground_state": {"method": "r²SCAN", "program": "our DFT code", "energy_above_hull_meV_per_atom": 97, "magnetic_order": "none"}, "notes_on_the_results": {"notes": ["Within 1.5 eV of the Fermi level the density of states, per eV and atom and averaged over about 0.1 eV, is highest (0.40) at the lower end of that range. Within 1.5 eV of the Fermi level it is lowest (0.22) at +1.25 eV."]}, "run_times": {"this_property": ["Our DFT code, r²SCAN single point with density of states (3 atoms, 10×10×10 k-mesh, 19×19×19 k-mesh for the density of states): 17 s on 4 vCPUs (AMD EPYC)."]}}